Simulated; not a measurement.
{"formula": "MgAg3Al2", "space_group": "P6_3/mmc", "property": "orbital make-up of the electronic states", "method": {"name": "r²SCAN, with Löwdin's projections of the states", "program": "our DFT code", "known_error": "In our tests on 61 crystals, our DFT code and VASP agreed within 0.05 eV on a centre and 1 point on a share nine times in ten, but another choice of orbitals often changes a share by 10 to 60% of itself, and typically moves a centre by 0.1 eV, or by 0.3 for an early metal's d and 0.7 for a metal's p."}, "notes": ["Our DFT code projects the states on free atoms' orbitals, made orthogonal by Löwdin's method, and our own script averages over energy, so counts and shares are approximate.", "A shell's centre is the mean energy of the middle 80% of its filled states, over all its element's atoms, and its marks are the means around their 10% and 90% points. Its count includes its share of the bonds, so a formally empty shell has one too.", "Energies are from the Fermi level, and states are counted down to −12 eV, or −17 for Al 3p. A shell may have gaps between its marks, so its centre is a mean and needn't be a level. Weight in a distant band can pull a mark far out, and the centre too.", "Densities of states are of both spins, and are converged to about 5%, except beside narrow peaks and in dips. Those at the Fermi level are averaged over about 0.1 eV, so beside a steep edge they take in its tail."], "caution": "Some of these results are doubtful; see the notes after them.", "values": {"filled_shells": {"Ag 4d": {"electrons_per_atom": 9.8, "centre_eV": -5.91, "lower_mark_eV": -6.9, "upper_mark_eV": -4.7}, "Al 3p": {"electrons_per_atom": 2.7, "centre_eV": -3.61, "lower_mark_eV": -7.2, "upper_mark_eV": -0.8}}, "states_at_the_fermi_level_per_eV_per_atom": 0.27, "mean_states_per_eV_per_atom_in_ranges_from_the_fermi_level": {"−1.5 to 0 eV": 0.24, "−0.3 to 0 eV": 0.27, "0 to 0.3 eV": 0.27, "0 to 1.5 eV": 0.31}, "shares_at_the_fermi_level_percent": {"Al 3p": 47, "Ag 4d": 10, "the rest": 43}, "states_at_the_fermi_level_per_eV_per_atom_of_its_element": {"Ag 4d": 0.052, "Al 3p": 0.39}}, "structure": {"cell": {"a": 4.541, "c": 11.54}, "sites": [["Mg", "2b", 0, 0, 0.25], ["Ag", "2a", 0, 0, 0], ["Ag", "4f", "1/3", "2/3", 0.1258], ["Al", "4f", "1/3", "2/3", 0.6136]], "relaxed_in": "r²SCAN", "starting_structure": "a calculated one from the Alexandria database"}, "ground_state": {"method": "r²SCAN", "program": "our DFT code", "energy_above_hull_meV_per_atom": 62, "magnetic_order": "none"}, "notes_on_the_results": {"notes": ["Within 1.5 eV of the Fermi level the density of states, per eV and atom and averaged over about 0.1 eV, is highest (0.45) at +1.20 eV. Within 1.5 eV of the Fermi level it is lowest (0.21) at −0.95 eV.", "The rest of the states lies in shells that aren't named, such as most elements' outer s, or in no orbital, as between the atoms. At the Fermi level it is so large that the named shells are a poor description. Most metals' empty p shells aren't projected on, so their neighbours' counts and shares take in part of that weight."]}, "run_times": {"this_property": ["Our DFT code, r²SCAN single point with density of states (12 atoms, 243 k-points, 1,734-point k-mesh for the density of states): 24 s on 16 vCPUs (Intel Xeon)."]}}